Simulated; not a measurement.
{"formula": "Cd3As2", "space_group": "I4_1/acd", "property": "relaxed structure and ground state", "method": {"name": "MS2", "program": "VASP 6.6.1", "in_general": "The crystal is relaxed with density functional theory in VASP, a plane-wave PAW code, using MS2, a meta-GGA functional, with spin. DFT starts from a learned potential's guess (PET-MAD or PET-OMat) where that lies near the starting structure, and from the starting structure too where the guess goes far. A few collinear magnetic orders are tried wherever a moment survives, and the relaxation keeps the starting symmetry unless such an order lowers it. All this is at 0 K, for perfectly ordered crystals, without zero-point energy, spin–orbit coupling, a Hubbard U or long-range dispersion forces. VASP gives the energies, forces and stresses, and our own optimiser moves the atoms and the cell, with the stress corrected for the finite cutoff. In our tests, runs on one structure settled in states up to 0.17 eV per atom apart, and volumes were up to 8% too small."}, "values": {"volume_Å3_per_atom": 25.22, "density_g_per_cm3": 6.41, "formation_energy_eV_per_atom": -0.049, "band_gap_eV": 0.0, "magnetic_order": "none"}, "structure": {"origin_choice": 2, "cell": {"a": 12.606, "c": 25.395}, "sites": [["Cd", "32g", 0.1117, 0.1329, 0.3224], ["Cd", "32g", 0.118, 0.1098, 0.0624], ["Cd", "32g", 0.1193, 0.1144, 0.698], ["As", "16d", 0, 0.25, 0.2537], ["As", "16e", 0.2387, 0, 0.25], ["As", "32g", 0.0093, 0.0062, 0.6269]], "relaxed_in": "MS2", "starting_structure": "a measured one from the Crystallography Open Database", "before_relaxation": {"space_group": "I4_1/acd", "origin_choice": 2, "cell": {"a": 12.633, "c": 25.427}, "sites": [["Cd", "32g", 0.1078, 0.1383, 0.3225], ["Cd", "32g", 0.1188, 0.1061, 0.0625], ["Cd", "32g", 0.1196, 0.1105, 0.6975], ["As", "16d", 0, 0.25, 0.2507], ["As", "16e", 0.2392, 0, 0.25], ["As", "32g", 0.0079, 0.004, 0.6268]]}}, "measured": ["Measured at 100 K: a = 12.633 Å and c = 25.427 Å (Ali et al., Inorganic Chemistry, 2014; COD 4337945). The relaxed volume is 0.6% smaller. In the measured cell, the relaxed fractional coordinates put every atom within 0.09 Å of its measured place."], "notes_on_the_results": {"notes": ["Relaxed Cd₃As₂: space group I4_1/acd, 80 atoms in the primitive cell, 25.22 Å³ per atom, 6.41 g/cm³", "Neighbours: Cd1 has 4 As (2 at 2.66, 1 at 2.68 and 1 at 2.96 Å) and 3 Cd (1 at 3.37 and 2 at 3.44 Å) [CdAs₄ tetrahedron, uneven bonds, angles 101 to 119°]. Cd2 has 4 As at 2.61 to 2.91 Å and 5 Cd at 3.20 to 3.44 Å [CdAs₄ tetrahedron, uneven bonds, angles 101 to 122°]. Cd3 has 4 As at 2.65 to 2.94 Å and 2 Cd at 3.22 and 3.29 Å [CdAs₄ tetrahedron, uneven bonds, angles 97 to 118°]. As1 has 6 Cd (4 at 2.68 and 2 at 2.86 Å). As2 has 6 Cd (2 at 2.61, 2 at 2.65 and 2 at 2.96 Å). As3 has 6 Cd at 2.64 to 2.94 Å.", "Formation energy: −0.049 eV per atom, from hcp Cd (space group P6_3/mmc) and grey As (space group R-3m).", "Magnetism: no moments. No lower state came from starting with parallel spins.", "Band gap (MS2): none, or under 0.05 eV, as the valence and conduction bands touch or nearly do. They are at most 0.01 eV apart, and the search goes no further. The density of states at the Fermi level, averaged over about 0.1 eV, is under 0.02 per eV per atom."]}, "run_times": {"this_calculation": ["The learned potential PET-MAD, first guess at the structure, which DFT may not use (80 atoms): 16 s on 4 vCPUs (AMD EPYC).", "VASP, MS2 single point, 3 runs (80 atoms, light settings): from 49 min (16 k-points) to 98 min (16 k-points, spin-polarised) on 16 vCPUs, summing to 3.3 h.", "VASP, MS2 single point (80 atoms, 32 k-points): 76 min on 32 vCPUs (Intel Xeon).", "The learned potential PET-OMat, finite-difference Hessian to precondition DFT's relaxation (80 atoms): 14 s on 4 vCPUs (AMD EPYC).", "VASP, MS2 relaxation (80 atoms, 16 k-points, 4 steps): 2.1 h on 32 vCPUs (AMD EPYC).", "VASP, MS2 single point with band energies (80 atoms, 32 k-points, bands at 34 k-points): 3.0 h on 32 vCPUs (Intel Xeon).", "Together these used 256 vCPU-hours."]}}